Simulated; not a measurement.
{"formula": "YAu4ZnAl2", "space_group": "R-3m", "property": "Bader charges", "method": {"name": "r²SCAN, with Bader's analysis of the density", "program": "our DFT code", "known_error": "In our tests on over 100 crystals, our DFT code's and VASP's mean charges of an element differed by 0.01 e in the median, and by about 0.3 e at most, in perchlorates, where our DFT code's match a calculation with all the electrons."}, "notes": ["Sites are numbered by element in the order of the structure's list, and are given only where an element's atoms differ by 0.05 e or more.", "A Bader charge is not an oxidation state: in a salt it's usually smaller, and in an alloy it also counts how the atoms share the space.", "Our own script averages the atoms' charges, and gives any maximum of the density on a bond between two like atoms of a non-metal or metalloid to those atoms.", "Electrons between the atoms, as in an electride, count as an atom's unless the density has a maximum there.", "The values leave out spin–orbit coupling."], "values": {"mean_charges_e": {"Y": 1.84, "Au": -1.45, "Zn": 0.6, "Al": 1.68}, "charges_of_unlike_sites_e": {"Au1": -1.1, "Au2": -1.8}, "mean_basin_volumes_Å3": {"Y": 15.3, "Au": 25.5, "Zn": 11.0, "Al": 8.6}}, "structure": {"cell": {"a": 4.386, "c": 26.211}, "sites": [["Y", "3a", 0, 0, 0], ["Au", "6c", 0, 0, 0.1315], ["Au", "6c", 0, 0, 0.3967], ["Zn", "3b", 0, 0, 0.5], ["Al", "6c", 0, 0, 0.2424]], "relaxed_in": "r²SCAN", "starting_structure": "a calculated one from the Alexandria database"}, "ground_state": {"method": "r²SCAN", "program": "our DFT code", "energy_above_hull_meV_per_atom": 58, "magnetic_order": "none"}, "run_times": {"this_property": ["Our DFT code, r²SCAN single point with Bader charges (8 atoms, 722 k-points): 26 s on 4 vCPUs (AMD EPYC)."]}}